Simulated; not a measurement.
{"formula": "Ca5Ag2Sn", "space_group": "I4/mcm", "property": "orbital make-up of the electronic states", "method": {"name": "r²SCAN, with Löwdin's projections of the states", "program": "our DFT code", "known_error": "In our tests on 61 crystals, our DFT code and VASP agreed within 0.05 eV on a centre and 1 point on a share nine times in ten, but another choice of orbitals often changes a share by 10 to 60% of itself, and typically moves a centre by 0.1 eV, or by 0.3 for an early metal's d and 0.7 for a metal's p."}, "notes": ["Our DFT code projects the states on free atoms' orbitals, made orthogonal by Löwdin's method, and our own script averages over energy, so counts and shares are approximate.", "A shell's centre is the mean energy of the middle 80% of its filled states, over all its element's atoms, and its marks are the means around their 10% and 90% points. Its count includes its share of the bonds, so a formally empty shell has one too.", "Energies are from the Fermi level, and states are counted down to −12 eV, or −17 for Sn 5s and Sn 5p. A shell may have gaps between its marks, so its centre is a mean and needn't be a level. Weight in a distant band can pull a mark far out, and the centre too.", "Densities of states are of both spins, and are converged to about 5%, except beside narrow peaks and in dips. Those at the Fermi level are averaged over about 0.1 eV, so beside a steep edge they take in its tail.", "The rest of the states lies in shells that aren't named, such as most elements' outer s, or in no orbital, as between the atoms. Most metals' empty p shells aren't projected on, so their neighbours' counts and shares take in part of that weight.", "The empty d shell of Ca is projected on for the shares, and not for the counts.", "The d shell of Ca is wide enough to take in part of the neighbours' states, so its weight at the Fermi level can be too high.", "These states are calculated without spin–orbit coupling, which would split Sn 5p."], "structure": {"cell": {"a": 8.04, "c": 14.894}, "sites": [["Ca", "4c", 0, 0, 0], ["Ca", "16l", 0.173, 0.673, 0.1439], ["Ag", "8h", 0.3791, 0.8791, 0], ["Sn", "4a", 0, 0, 0.25]], "relaxed_in": "r²SCAN", "starting_structure": "a calculated one from the Alexandria database"}, "values": {"filled_shells": {"Ag 4d": {"electrons_per_atom": 9.9, "centre_eV": -5.1, "lower_mark_eV": -5.6, "upper_mark_eV": -4.7}, "Sn 5s": {"electrons_per_atom": 1.8, "centre_eV": -7.1, "lower_mark_eV": -7.4, "upper_mark_eV": -4.4}, "Sn 5p": {"electrons_per_atom": 4.4, "centre_eV": -1.67, "lower_mark_eV": -2.7, "upper_mark_eV": -0.5}}, "states_at_the_fermi_level_per_eV_per_atom": 0.45, "mean_states_per_eV_per_atom_in_ranges_from_the_fermi_level": {"−1.5 to 0 eV": 0.49, "−0.3 to 0 eV": 0.71, "0 to 0.3 eV": 0.4, "0 to 1.5 eV": 0.77}, "shares_at_the_fermi_level_percent": {"Ca 3d": 49, "Sn 5p": 14, "Ag 4d": 1, "Sn 5s": 1, "the rest": 35}, "states_at_the_fermi_level_per_eV_per_atom_of_its_element": {"Ca 3d": 0.35, "Ag 4d": 0.019, "Sn 5s": 0.02, "Sn 5p": 0.51}}, "ground_state": {"method": "r²SCAN", "program": "our DFT code", "energy_above_hull_meV_per_atom": 15, "magnetic_order": "none"}, "notes_on_the_results": {"notes": ["Within 1.5 eV of the Fermi level the density of states, per eV and atom and averaged over about 0.1 eV, is highest (1.10) at the upper end of that range. Within 1.5 eV of the Fermi level it is lowest (0.15) at −1.10 eV."]}, "run_times": {"this_property": ["Our DFT code, r²SCAN single point with density of states, 2 runs (16 atoms, 5×5×5 k-mesh, 10×10×10 k-mesh for the density of states): 26 s to 1.7 min each on 16 vCPUs.", "Of these, the runs added for the analysis of the shells (methods run: r²SCAN) used 6.9 vCPU-minutes.", "Of these, the runs added for the analysis of the Fermi level (methods run: r²SCAN) used 27 vCPU-minutes.", "A calculation may also rest on runs that weren't added for it."]}}